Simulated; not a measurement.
{"material": "amorphous SiO₂/largely crystalline HfO₂ with an oxide layer of 75% Dy and 25% B", "family": "dipole layers between amorphous silica and largely crystalline hafnia", "design": {"dopant": "Dy", "codopant": "B", "share": 25}, "added_cations_1e14_per_cm2": {"B": 1.81, "Dy": 5.44}, "method": "Learned potentials made this structure. NEP89 quenched the two films, and PET-MAD relaxed them, and then, with every mass set to 25 u, melted the middle of the stack at 5000 K, held it at 3200 K for 4.5 ps, cooled it to 1400 K in 9 ps and then to 100 K, and relaxed it. r²SCAN in our DFT code at 500 eV (PAW, Γ point, dipole correction) then relaxed it for up to 12 steps, towards 0.12 eV/Å. Atoms tagged 0 stayed where the potentials put them, and those tagged 2 moved as one body. The undoped stacks' and crystalline oxides' values were calculated beforehand in our DFT code, with the same PAW files. A threshold shift is the vacuum step of a blank, which is the same stack with a layer of HfO₂, less this stack's. The learned potential is poor for open 4f shells, so it melted Y in place of Dy, and only the DFT relaxation tells the two apart. There Dy is trivalent, with its 4f electrons held in the core, so their levels are left out of the gap.", "check_against_measurements": "This method missed its check: for six elements, differences between mean shifts were 0.32 V off, where 0.25 was allowed and predicting no change gives 0.44. That supports a large change's direction, and not its size. The other quantities are unchecked. No measured shift was compared for B. Measured with Dy alone, in other stacks: about −0.25 V from a 1 nm cap, of which an unknown share reached the interface (Van Elshocht et al., Journal of Vacuum Science and Technology B 27, 209, 2009).", "limits": "There is no silicon channel, gate metal or fixed charge, and the layer was put at the interface by hand. The potentials have no explicit long-range electrostatics. PET-MAD's energies favour large dipoles more than r²SCAN's do, so it probably exaggerates differences between layers. The slab's free faces can set its gap. The melt's height is fixed by an assumed volume for each oxide, which the added thickness mostly repeats.", "note": "This is one small glass. Its step scatters from glass to glass by 0.6 to 1.2 V, depending on the layer, so only the mean of many is a prediction. A state's shares are as our DFT code divides it among the atoms, and another division would give other shares.", "caution": "Some of these results are doubtful; see the notes after them.", "zero_of_the_shifts": "The blank only adds HfO₂ to HfO₂, which should shift nothing, yet its vacuum step lies 0.26 ± 0.05 V from that of the stack with no layer, for an unknown cause. So the zero of these shifts is unsure by about that much, and those from the blank were mostly more negative than the measured ones. This layer's mean shift is negative from the blank and positive from the stack with no layer, so the calculation doesn't show which way it moves a threshold.", "threshold_shift_of_all_cells_V": {"mean": -0.259, "standard_error": 0.069, "cells": 128, "mean_from_the_stack_with_no_layer": 0.006}, "r2SCAN": {"vacuum_step_hafnia_less_silica_eV": -1.254, "slab_gap_eV": 4.163, "highest_filled_state_shares": {"Si": 0.01, "O": 0.95, "Hf": 0.01, "Dy": 0.02, "B": 0.01}, "lowest_empty_state_shares": {"Si": 0.0, "O": 0.43, "Hf": 0.51, "Dy": 0.06, "B": 0.0}, "threshold_shift_V": -0.219, "largest_force_left_eV_per_angstrom": 0.103, "dopants": {"B": {"effective_coordination_number": 2.97, "oxygen_bond_angstrom": 1.372, "share_of_its_oxygens_on_Si": 0.33, "share_of_its_oxygens_on_Hf": 0.33}, "Dy": {"effective_coordination_number": 4.89, "oxygen_bond_angstrom": 2.248, "share_of_its_oxygens_on_Si": 0.16, "share_of_its_oxygens_on_Hf": 0.88}}, "Si_O_Si_bridges": 43, "oxygens_on_one_Si": 10, "O_O_bonds": 0}, "structure_from_the_learned_potentials": {"cell_angstrom": [10.5, 10.5, 29.0], "elements": "Si Si O O O O O Si O O Si O O O Si O O O Si O O Si Si O O O O Si O O O O Si O Si O Si O Si O O O O O Si O Si Si Si O O Si Si O O O O O O Si O O O O O Si O Si Si O Si O O O O Hf O Hf Hf Hf O O O O O O Hf Hf Hf O O O Hf Hf Hf O O O O O Hf O O O O Hf Hf O O Hf O Hf O O O Hf Hf O O O Hf Hf O O Hf O Hf Hf O Hf O Hf O O O O O O O O O O O O Dy Dy O Dy O O O Dy B O Dy O O B O O Dy O O O", "tags": "00011101010000001100100100011011000111101101111110000000010110110001011022212212211211211212211211212222111122221212121212111122212211111111222211111111111111111111", "positions_angstrom": [[7.484, 8.54, 6.196], [7.099, 0.85, 6.185], [1.597, 6.34, 5.854], [4.986, 9.792, 11.552], [2.842, 2.755, 12.598], [7.821, 9.819, 11.599], [4.735, 9.194, 8.863], [3.462, 10.284, 11.135], [6.748, 2.186, 5.319], [10.097, 2.838, 11.62], [2.865, 2.581, 6.321], [6.34, 3.605, 7.429], [8.898, 7.745, 6.243], [1.711, 3.65, 5.885], [1.023, 4.974, 6.496], [5.766, 0.5, 7.085], [1.164, 7.532, 12.78], [4.964, 4.54, 12.113], [5.43, 6.338, 5.96], [4.28, 2.982, 5.681], [6.324, 1.35, 12.19], [6.027, 9.98, 8.335], [9.657, 0.68, 8.015], [7.414, 3.668, 12.118], [5.428, 6.012, 7.575], [2.886, 7.628, 7.811], [1.308, 4.886, 8.098], [1.764, 6.239, 13.578], [1.193, 6.551, 10.329], [9.919, 5.189, 6.304], [6.564, 0.296, 9.632], [7.017, 6.164, 12.201], [6.574, 5.019, 8.212], [10.076, 2.051, 8.81], [5.82, 3.424, 5.888], [3.717, 1.094, 10.12], [6.375, 0.061, 11.233], [0.527, 5.605, 14.455], [0.229, 7.054, 11.551], [6.456, 7.503, 5.53], [3.501, 3.827, 10.248], [10.059, 4.514, 9.69], [7.07, 8.876, 7.744], [4.529, 5.975, 16.165], [6.906, 2.49, 13.198], [6.478, 4.871, 9.841], [6.43, 4.849, 11.484], [3.412, 4.07, 11.892], [9.331, 9.754, 10.818], [3.097, 2.569, 7.921], [2.08, 8.963, 5.725], [1.762, 10.338, 6.555], [2.645, 7.499, 6.206], [8.332, 1.097, 7.205], [2.472, 10.2, 7.999], [7.482, 9.965, 5.385], [10.321, 6.966, 8.255], [2.722, 9.061, 10.285], [4.007, 6.961, 5.517], [0.479, 5.756, 9.151], [2.502, 0.146, 12.336], [2.395, 1.121, 5.801], [9.383, 10.111, 9.234], [1.504, 2.369, 10.192], [0.201, 0.15, 6.885], [9.241, 6.435, 7.133], [7.943, 5.784, 7.825], [10.49, 2.987, 10.048], [3.154, 8.936, 8.733], [10.17, 0.192, 11.816], [3.006, 2.444, 9.549], [5.884, 4.93, 5.232], [5.772, 4.177, 21.751], [5.774, 7.678, 21.745], [8.299, 0.684, 21.945], [0.342, 7.75, 19.37], [8.296, 7.682, 21.942], [4.515, 0.677, 23.328], [5.959, 0.51, 19.606], [9.765, 4.18, 23.34], [3.045, 7.674, 21.936], [9.745, 8.214, 11.03], [7.965, 9.499, 15.576], [0.524, 0.69, 21.747], [4.069, 4.017, 18.404], [7.133, 6.02, 20.132], [4.516, 4.175, 23.334], [8.588, 9.4, 17.455], [0.328, 0.626, 19.553], [5.805, 2.429, 23.708], [2.928, 2.578, 16.332], [0.521, 4.177, 21.757], [9.765, 7.68, 23.329], [8.276, 2.323, 17.932], [0.248, 4.168, 19.71], [3.366, 2.423, 23.763], [1.66, 9.576, 20.074], [9.597, 2.473, 19.502], [0.557, 9.432, 23.691], [6.976, 8.093, 17.79], [1.933, 9.428, 22.224], [0.523, 7.676, 21.747], [3.049, 0.68, 21.938], [3.366, 9.425, 23.749], [4.066, 9.126, 16.688], [1.138, 1.584, 12.665], [2.922, 5.804, 18.483], [1.764, 5.801, 20.128], [8.615, 5.935, 23.762], [9.768, 0.681, 23.332], [5.776, 0.687, 21.749], [1.929, 2.427, 22.237], [7.112, 9.436, 20.189], [5.805, 9.428, 23.696], [9.631, 0.792, 17.358], [7.181, 5.93, 22.234], [2.824, 2.444, 18.313], [8.297, 4.181, 21.954], [6.682, 3.52, 17.482], [3.367, 5.93, 23.76], [6.118, 7.708, 19.613], [7.184, 9.432, 22.232], [1.667, 2.4, 20.087], [4.222, 1.088, 18.731], [9.578, 4.23, 13.204], [1.423, 4.119, 18.112], [4.514, 7.675, 23.324], [1.929, 5.925, 22.236], [8.618, 9.431, 23.76], [3.155, 9.589, 18.316], [0.556, 5.932, 23.708], [7.181, 2.431, 22.239], [1.668, 0.685, 17.978], [2.198, 5.924, 16.55], [4.682, 6.385, 19.146], [9.693, 9.458, 19.378], [2.117, 7.755, 18.395], [4.674, 9.232, 19.532], [8.169, 5.294, 14.188], [0.482, 3.058, 14.043], [8.617, 2.43, 23.768], [5.805, 5.929, 23.7], [0.557, 2.427, 23.711], [3.046, 4.176, 21.951], [10.369, 5.648, 16.605], [5.851, 8.141, 15.906], [2.445, 5.266, 12.458], [5.955, 4.342, 19.467], [7.182, 0.537, 18.002], [0.429, 0.55, 14.363], [9.972, 7.842, 17.397], [4.963, 3.679, 16.067], [3.25, 6.252, 15.732], [6.885, 2.35, 19.993], [0.641, 2.002, 15.973], [8.328, 2.011, 13.824], [3.011, 6.758, 14.494], [7.33, 6.234, 13.585], [9.958, 5.852, 19.015], [9.56, 3.509, 16.798], [8.952, 10.434, 13.836], [6.791, 7.224, 14.292], [5.877, 2.93, 14.331], [9.91, 5.753, 12.018]]}, "structure_after_r2SCAN": {"cell_angstrom": [10.5, 10.5, 29.0], "elements": "Si Si O O O O O Si O O Si O O O Si O O O Si O O Si Si O O O O Si O O O O Si O Si O Si O Si O O O O O Si O Si Si Si O O Si Si O O O O O O Si O O O O O Si O Si Si O Si O O O O Hf O Hf Hf Hf O O O O O O Hf Hf Hf O O O Hf Hf Hf O O O O O Hf O O O O Hf Hf O O Hf O Hf O O O Hf Hf O O O Hf Hf O O Hf O Hf Hf O Hf O Hf O O O O O O O O O O O O Dy Dy O Dy O O O Dy B O Dy O O B O O Dy O O O", "tags": "00011101010000001100100100011011000111101101111110000000010110110001011022212212211211211212211211212222111122221212121212111122212211111111222211111111111111111111", "positions_angstrom": [[7.484, 8.54, 6.196], [7.099, 0.85, 6.185], [1.597, 6.34, 5.854], [5.088, 9.86, 11.555], [3.083, 2.716, 12.502], [7.936, 9.665, 11.485], [4.735, 9.194, 8.863], [3.55, 10.284, 11.116], [6.748, 2.186, 5.319], [10.171, 2.893, 11.607], [2.865, 2.581, 6.321], [6.34, 3.605, 7.429], [8.898, 7.745, 6.243], [1.711, 3.65, 5.885], [1.023, 4.974, 6.496], [5.766, 0.5, 7.085], [1.439, 7.55, 12.689], [5.058, 4.638, 12.098], [5.43, 6.338, 5.96], [4.28, 2.982, 5.681], [6.763, 1.202, 12.292], [6.027, 9.98, 8.335], [9.657, 0.68, 8.015], [7.473, 3.681, 11.942], [5.428, 6.012, 7.575], [2.886, 7.628, 7.811], [1.308, 4.886, 8.098], [2.049, 6.246, 13.456], [1.301, 6.516, 10.274], [9.919, 5.189, 6.304], [6.603, 0.308, 9.619], [7.116, 6.23, 12.14], [6.574, 5.019, 8.212], [10.076, 2.051, 8.81], [5.82, 3.424, 5.888], [3.756, 1.082, 10.084], [6.537, 0.003, 11.219], [0.862, 5.712, 14.44], [0.421, 7.068, 11.532], [6.456, 7.503, 5.53], [3.654, 3.806, 10.18], [10.052, 4.534, 9.685], [7.07, 8.876, 7.744], [4.926, 6.284, 16.049], [7.132, 2.575, 13.112], [6.49, 4.92, 9.818], [6.511, 4.916, 11.444], [3.566, 4.07, 11.812], [9.449, 9.725, 10.772], [3.097, 2.569, 7.921], [2.08, 8.963, 5.725], [1.762, 10.338, 6.555], [2.645, 7.499, 6.206], [8.332, 1.097, 7.205], [2.472, 10.2, 7.999], [7.482, 9.965, 5.385], [10.321, 6.966, 8.255], [2.777, 9.059, 10.299], [4.007, 6.961, 5.517], [0.486, 5.761, 9.142], [2.599, 0.143, 12.323], [2.395, 1.121, 5.801], [9.432, 10.079, 9.19], [1.555, 2.427, 10.18], [0.201, 0.15, 6.885], [9.241, 6.435, 7.133], [7.943, 5.784, 7.825], [10.514, 3.011, 10.025], [3.154, 8.936, 8.733], [10.251, 0.259, 11.713], [3.068, 2.443, 9.532], [5.884, 4.93, 5.232], [6.517, 4.558, 21.565], [6.519, 8.058, 21.558], [9.044, 1.065, 21.759], [1.036, 8.142, 19.234], [9.041, 8.063, 21.756], [5.26, 1.058, 23.142], [6.59, 0.874, 19.436], [10.51, 4.56, 23.154], [3.79, 8.055, 21.749], [9.977, 8.235, 10.989], [8.418, 9.78, 15.542], [1.27, 1.071, 21.561], [4.714, 4.383, 18.214], [7.808, 6.386, 19.952], [5.262, 4.556, 23.148], [9.208, 9.734, 17.398], [0.998, 1.01, 19.39], [6.55, 2.81, 23.522], [3.518, 2.985, 16.13], [1.266, 4.558, 21.571], [10.51, 8.061, 23.143], [8.878, 2.667, 17.847], [0.976, 4.531, 19.558], [4.111, 2.804, 23.577], [2.366, 9.992, 19.901], [10.305, 2.851, 19.353], [1.302, 9.813, 23.505], [7.642, 8.378, 17.663], [2.678, 9.809, 22.038], [1.268, 8.057, 21.56], [3.794, 1.061, 21.752], [4.111, 9.806, 23.563], [4.701, 9.472, 16.532], [1.323, 1.669, 12.542], [3.593, 6.205, 18.217], [2.538, 6.125, 19.934], [9.36, 6.316, 23.576], [10.514, 1.062, 23.146], [6.521, 1.068, 21.563], [2.674, 2.808, 22.051], [7.798, 9.813, 19.984], [6.55, 9.809, 23.51], [10.245, 1.114, 17.286], [7.926, 6.311, 22.047], [3.457, 2.827, 18.088], [9.042, 4.562, 21.768], [7.315, 3.896, 17.32], [4.112, 6.311, 23.574], [6.766, 8.066, 19.46], [7.929, 9.813, 22.046], [2.379, 2.798, 19.901], [4.871, 1.473, 18.529], [9.766, 4.261, 13.223], [2.053, 4.514, 17.881], [5.259, 8.056, 23.137], [2.674, 6.306, 22.05], [9.363, 9.812, 23.574], [3.817, 9.996, 18.149], [1.3, 6.313, 23.522], [7.926, 2.812, 22.053], [2.302, 1.063, 17.777], [2.619, 6.482, 16.388], [5.368, 6.758, 18.897], [10.376, 9.834, 19.284], [2.807, 8.158, 18.286], [5.344, 9.62, 19.365], [8.232, 5.29, 14.095], [0.812, 3.199, 13.904], [9.362, 2.811, 23.581], [6.55, 6.31, 23.514], [1.302, 2.808, 23.524], [3.79, 4.557, 21.765], [10.943, 5.944, 16.576], [6.498, 8.499, 15.815], [2.51, 5.203, 12.305], [6.596, 4.722, 19.288], [7.779, 0.901, 17.826], [0.614, 0.744, 14.276], [10.593, 8.216, 17.308], [5.564, 4.048, 15.919], [3.671, 6.515, 15.515], [7.602, 2.724, 19.787], [1.167, 2.246, 15.84], [8.606, 2.333, 13.79], [3.447, 6.664, 14.191], [7.551, 6.341, 13.48], [10.658, 6.233, 18.944], [10.158, 3.787, 16.657], [9.141, 10.7, 13.725], [7.262, 7.462, 14.149], [6.061, 2.949, 14.208], [10.052, 5.824, 12.059]]}, "notes_on_the_results": {"known_limit": "Where our DFT code holds a lanthanide's 4f shell in the core, it uses pslibrary's PAW files with an added f projector. That projector was set by agreement with VASP, so a repeat in VASP isn't wholly independent. "}, "run_times": ["melt and quench of 2 cells with the learned potential PET-MAD, 64 runs (164 atoms): 3,274 to 5,510 s each on 4 vCPUs (AMD EPYC).", "r²SCAN relaxation in our DFT code, 128 runs (164 atoms): 138 to 979 s each on 16 vCPUs (AMD EPYC, Intel Xeon).", "HSE06 single point in our DFT code, 4 runs (164 atoms): 504 to 807 s each on 16 vCPUs (AMD EPYC)."]}